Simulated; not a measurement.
{"formula": "PbLa2Br8", "space_group": "C2/m", "property": "band gap", "method": {"name": "HSE06, without phonons or spin–orbit coupling, but for the values that name the coupling", "program": "dft", "known_error": "In our tests on ten halides of Tl or Pb, HSE06 without spin–orbit coupling missed the measured gap by 0.3 eV on average, either way."}, "notes": ["HSE06's band edges were sought on its k-mesh, at points where the ground state's bands lie at or near their edges, and where its own levels pointed to a narrower gap. So a place that symmetry doesn't fix is usually taken from those bands, and is only rough.", "The change that spin–orbit coupling makes to the gap is from HSE06 made self-consistent with it.", "In our tests on five halides of Tl or Pb, HSE06's gap with the coupling was 0.4 to 1.0 eV narrower than the measured one.", "Coordinates of k are in the reciprocal axes of the conventional cell."], "structure": {"cell": {"a": 21.67, "b": 4.293, "c": 7.744, "beta": 90.05}, "sites": [["Pb", "2a", 0, 0, 0], ["La", "4i", 0.3386, 0, 0.6699], ["Br", "4i", 0.1088, 0, 0.5462], ["Br", "4i", 0.1407, 0, 0.0411], ["Br", "4i", 0.2646, 0, 0.3137], ["Br", "4i", 0.481, 0, 0.7358]], "relaxed_in": "r²SCAN+rVV10", "starting_structure": "a calculated one from the Alexandria database"}, "values": {"band_gap_eV": 3.71, "gap_type": "indirect", "valence_top_at": "zone-boundary point k = (1, 0, 0)", "conduction_bottom_at": "Γ", "least_direct_gap_eV": 3.8, "least_direct_gap_at": "near k = (0.6, 0, 0.15)", "band_gap_with_spin_orbit_eV": 3.34, "least_direct_gap_with_spin_orbit_eV": 3.38}, "ground_state": {"method": "r²SCAN+rVV10", "program": "dft", "energy_above_hull_meV_per_atom": 45, "band_gap_eV": 3.13, "band_gap_with_spin_orbit_eV": 2.81, "magnetic_order": "none"}, "notes_on_the_results": {"notes": ["At their nearest, the two edges' k-points lie 0.29 Å⁻¹ apart."]}, "run_times": {"this_property": ["HSE06 single point with band energies, 2 runs (11 atoms): 14 s (15 k-points, bands at 2 k-points) and 17 s (25 k-points, bands at 8 k-points) on 16 vCPUs.", "HSE06+SOC single point with band energies (11 atoms, 15 k-points, bands at 2 k-points): 99 s on 16 vCPUs (Intel Xeon).", "Together these used 35 vCPU-minutes."]}}